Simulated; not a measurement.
{"formula": "Mg2CdS3", "space_group": "Fdd2", "property": "relaxed structure and formation energy", "method": {"name": "r²SCAN", "program": "dft", "known_error": "On compounds other than oxides and halides in our tests, it missed measured formation enthalpies by 0.06 eV per atom and volumes by 1.6% on average. Its competing phases and elements may have used any of our builds. Put on one zero, their energies agreed within 0.13 meV per atom in nine of ten, but about one magnetic run in fifty ended in another state."}, "notes": ["A learned potential took the relaxation's first steps, and DFT finished it. No distortion of lower symmetry was looked for, except any that an order of spins or orbitals brings, so the crystal may be unstable against one.", "The hull is built from a list of measured and predicted phases of these elements, in the same method. Most of those were relaxed by a learned potential and then loosely by DFT, which in a few left the potential's cell as it was.", "A label such as Mg1 counts that element's sites, in the structure's order.", "The formation energy is relative to hcp Mg, hcp Cd and orthorhombic S₈.", "Our list of phases has no other structure of this formula, so none was compared.", "The gap in r²SCAN is typically 20 to 30% too narrow, by our tests."], "structure": {"cell": {"a": 8.102, "b": 24.308, "c": 11.464}, "sites": [["Mg", "8a", 0, 0, 0], ["Mg", "8a", 0, 0, 0.4994], ["Mg", "16b", 0.0008, 0.166, 0.4989], ["Cd", "16b", 0.0007, 0.3319, 0.4992], ["S", "16b", 0.0003, 0.2464, 0.3703], ["S", "16b", 0.0077, 0.0814, 0.8751], ["S", "16b", 0.0073, 0.4171, 0.8775]], "relaxed_in": "r²SCAN", "before_relaxation": {"source": "a calculated one from the Alexandria database", "space_group": "Fdd2", "cell": {"a": 8.15, "b": 24.468, "c": 11.554}, "sites": [["Mg", "8a", 0, 0, 0], ["Mg", "8a", 0, 0, 0.4993], ["Mg", "16b", 0.0002, 0.166, 0.4988], ["Cd", "16b", 0.0013, 0.3318, 0.4991], ["S", "16b", 0.0002, 0.2463, 0.3701], ["S", "16b", 0.0076, 0.0813, 0.8752], ["S", "16b", 0.0083, 0.4171, 0.8777]]}}, "values": {"formation_energy_eV_per_atom": -1.367, "energy_above_hull_meV_per_atom": 21, "cohesive_energy_eV_per_atom": 3.59, "band_gap_eV": 3.08, "gap_is_direct": true, "least_direct_gap_eV": 3.08, "density_g_per_cm3": 3.03, "volume_Å3_per_atom": 23.52, "magnetic_order": "none", "dimensions_of_bonding": 3, "is_polar": true, "nearest_neighbours_Å": {"Mg–S": 2.44, "Cd–S": 2.54}, "neighbours": {"Mg1, Mg2 and Mg3": "4 S at 2.44 to 2.46 Å [MgS₄ tetrahedron]", "Cd": "4 S (2 at 2.54 and 2 at 2.55 Å) [CdS₄ tetrahedron]", "S1 and S3": "3 Mg at 2.45 to 2.46 Å and 1 Cd at 2.55 Å", "S2": "2 Mg at 2.44 Å and 2 Cd at 2.54 Å"}, "lowest_mixture_of_other_formulas": [{"formula": "MgS", "space_group": "Fm-3m", "share_of_atoms": 0.667, "formation_energy_eV_per_atom": -1.677, "structure_is_from": "the Materials Project"}, {"formula": "CdS", "space_group": "P6_3mc", "share_of_atoms": 0.333, "formation_energy_eV_per_atom": -0.81, "structure_is_from": "the Materials Project"}], "energy_above_that_mixture_meV_per_atom": 21}, "notes_on_the_results": {"notes": ["Through its 4 S, Mg1 shares corners with 6 Mg (Mg–S–Mg 111 to 113°) and 6 Cd. Through its 4 S, Mg2 shares corners with 8 Mg (Mg–S–Mg 111 to 112°) and 4 Cd. Through its 4 S, Mg3 shares corners with 7 Mg (Mg–S–Mg 111 to 113°) and 5 Cd. Through its 4 S, Cd shares corners with 10 Mg and 2 Cd (Cd–S–Cd 107°).", "The relaxed crystal is itself among the listed phases, one from Alexandria.", "No moments survive from a start with parallel spins.", "The band gap is direct, at Γ."]}, "run_times": {"relaxation_and_ground_state": ["The learned potential PET-MAD, first guess at the structure, which DFT may not use (24 atoms): 13 s on 4 vCPUs (AMD EPYC).", "r²SCAN single point (24 atoms, 25 k-points, spin-polarised): 45 s on 4 vCPUs (AMD EPYC).", "r²SCAN single point (24 atoms, 96 k-points): 26 s on 16 vCPUs (AMD EPYC).", "r²SCAN relaxation (24 atoms, 25 k-points, 3 steps): 12 s on 16 vCPUs (AMD EPYC).", "r²SCAN single point with band energies (24 atoms, 25 k-points, bands at 33 k-points): 15 s on 16 vCPUs (AMD EPYC).", "r²SCAN single point with band energies (24 atoms, 25 k-points, bands at 4 k-points): 30 s on 4 vCPUs (AMD EPYC).", "Together these used 20 vCPU-minutes."]}}